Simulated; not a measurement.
{"formula": "BaCu2S2", "space_group": "I4/mmm", "property": "orbital make-up of the electronic states", "method": {"name": "r²SCAN, with Löwdin's projections of the states", "program": "our DFT code", "known_error": "In our tests on 61 crystals, our DFT code and VASP agreed within 0.05 eV on a centre and 1 point on a share nine times in ten, but another choice of orbitals often changes a share by 10 to 60% of itself, and typically moves a centre by 0.1 eV, or by 0.3 for an early metal's d and 0.7 for a metal's p."}, "notes": ["Our DFT code projects the states on free atoms' orbitals, made orthogonal by Löwdin's method, and our own script averages over energy, so counts and shares are approximate.", "A shell's centre is the mean energy of the middle 80% of its filled states, over all its element's atoms, and its marks are the means around their 10% and 90% points. Its count includes its share of the bonds, so a formally empty shell has one too.", "Energies are from the valence-band top, and states are counted down to −12 eV, or −17 for Ba 5p and S 3p. A shell may have gaps between its marks, so its centre is a mean and needn't be a level. Weight in a distant band can pull a mark far out, and the centre too.", "The shares of the highest filled and the lowest empty state are means over any states that are degenerate with them. Those within 0.3 eV can differ, since a flatter band nearby can outweigh that state.", "The rest of the states lies in shells that aren't named, such as most elements' outer s, or in no orbital, as between the atoms. Most metals' empty p shells aren't projected on, so their neighbours' counts and shares take in part of that weight.", "The empty d shell of Ba is projected on for the shares, and not for the counts.", "The d shell of Ba is wide enough to take in part of the neighbours' states, so its weight in the filled states can be too high.", "These states are calculated without spin–orbit coupling, which would split Ba 5p.", "The remaining notes are on the crystal's structure and ground state.", "A real form can lie above another if it is made at high pressure or temperature. DFT can also misrank two forms, as r²SCAN puts rutile above anatase, and hcp Co above bcc.", "r²SCAN puts Cu's and Ag's filled d levels too high, so such a compound's gap is typically 0.6 to 1.1 eV too narrow, and can close."], "values": {"filled_shells": {"Ba 5p": {"electrons_per_atom": 6.0, "centre_eV": -13.62, "lower_mark_eV": -14.6, "upper_mark_eV": -12.9}, "Cu 3d": {"electrons_per_atom": 9.8, "centre_eV": -2.08, "lower_mark_eV": -4.0, "upper_mark_eV": -0.8}, "S 3p": {"electrons_per_atom": 5.2, "centre_eV": -3.87, "lower_mark_eV": -5.7, "upper_mark_eV": -0.7}}, "shares_within_0.3_eV_of_the_valence_band_top_percent": {"Cu 3d": 47, "S 3p": 47, "Ba 5d": 3, "the rest": 3}, "shares_within_0.3_eV_of_the_conduction_band_bottom_percent": {"Ba 5d": 86, "Cu 3d": 5, "S 3p": 3, "the rest": 6}, "shares_of_the_highest_filled_state_percent": {"S 3p": 53, "Cu 3d": 45, "the rest": 2}, "shares_of_the_lowest_empty_state_percent": {"Ba 5d": 95, "the rest": 4}}, "structure": {"cell": {"a": 3.888, "c": 12.639}, "sites": [["Ba", "2a", 0, 0, 0], ["Cu", "4d", 0, 0.5, 0.25], ["S", "4e", 0, 0, 0.3599]], "relaxed_in": "r²SCAN", "starting_structure": "a calculated one from the Materials Project"}, "ground_state": {"method": "r²SCAN", "program": "our DFT code", "energy_above_hull_meV_per_atom": 19, "magnetic_order": "none"}, "notes_on_the_results": {"notes": ["The highest energy at which Ba 5p holds most of the states is −13.00 eV, with no empty range between that and the next filled states.", "The remaining notes are on the crystal's structure and ground state.", "The crystal lies 19 meV per atom above another structure of this formula, one from our own calculations in space group P2_1/c."]}, "run_times": {"this_property": ["Our DFT code, r²SCAN single point with density of states, 2 runs (5 atoms, 8×8×8 k-mesh, 15×15×15 k-mesh for the density of states): 14 to 15 s each on 4 vCPUs (AMD EPYC).", "Of these, the runs added for the analysis of the shells (methods run: r²SCAN) used 56 vCPU-seconds.", "Of these, the runs added for the analysis of the band edges (methods run: r²SCAN) used 60 vCPU-seconds.", "A calculation may also rest on runs that weren't added for it."]}}